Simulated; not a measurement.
{"material": "amorphous Hf₉₂Al₈ oxynitride with 27% N", "nominal_atomic_percent": {"Al": 2.93, "Hf": 33.74, "N": 17.1, "O": 46.23}, "how_its_cells_were_made": "The learned potential PET-MAD-S 1.6 cooled 6 melts of about 100 atoms (starting temperature 4100 to 4500 K) at 90 to 290 K/ps, with its pressure corrected to DFT's, to 45% of their starting temperature, and then to 300 K in a few ps. VASP, in r²SCAN+rVV10 without spin, then relaxed each glass's atoms and volume at 0 K. Springs kept the hot anions from pairing. So fast a quench leaves more disorder than a real glass has, and the composition may really crystallise or unmix.", "cells": 6, "density": {"method": "The volume that VASP's r²SCAN+rVV10 gave after the learned potential's quench.", "known_error": "It was 4% from the measured density (root mean square) in 45 oxide glasses and dense films.", "g_per_cm3": 9.5}, "thermal_conductivity": {"method": "Calculated by the harmonic theory of Allen and Feldman, in r²SCAN+rVV10 without spin, by our plane-wave PAW DFT code. That relaxed each cell's atoms again at its volume, to 0.003 eV/Å, and found its force constants by perturbation theory, at 500 eV and Γ. They were interpolated to 4×4×4 wavevectors, with the long-ranged forces of the Born charges. A mode's diffusivity sums its couplings to the others by the heat flux, and we gave that sum's delta function a Gaussian's standard deviation of 1.1 to 1.2 meV, which is four spacings of the lower half of the modes. The modes have Bose–Einstein statistics, and the structure is frozen at every temperature. Anharmonicity, the long free paths of sound waves, any electrons' heat and a film's interfaces are left out.", "known_error": "It usually reads low, and it failed its check on films. For about 55 bulk oxide glasses at room temperature, it gave a median 0.8 of the measured value, and 0.65 to 1.1 for eight in ten. About a quarter of those were measured as diffusivities, which we multiplied by our own heat capacities. For 19 oxide and nitride films the median was 0.8 too, but that range was 0.5 to 1.6, and it predicted the changes between one laboratory's films no better than assuming none. In–Zn and In–Ga–Zn oxides read 0.45 to 0.75, and no oxide of Hf or Zr could be checked. Other temperatures are nearly unchecked, and the cold values can be much lower still, as Si₃N₄'s was at 100 K.", "numerical_tests": "In tests on three to fourteen oxide cells each, other k-points, a higher cutoff or HSE06 moved the value at 300 K by under 2%. Twice the atoms moved Al₂O₃'s by 2%, and SiO₂'s by −1 ± 8%. VASP's force constants, with our own sum, agreed within 3% in two cells.", "cautions": ["Some of these results are doubtful; see the notes after them."], "at_300_k_w_per_m_k": 0.813, "its_standard_error_over_the_cells": 0.02, "by_cell_at_300_k_w_per_m_k": {"1": 0.819, "2": 0.759, "3": 0.838, "4": 0.768, "5": 0.861, "6": 0.832}, "thermal_diffusivity_at_300_k_mm2_per_s": 0.324, "by_temperature_w_per_m_k": {"100 K": 0.399, "150 K": 0.546, "200 K": 0.662, "250 K": 0.749, "300 K": 0.813, "400 K": 0.894, "500 K": 0.94, "600 K": 0.967}, "notes_on_the_results": {"cautions": ["In cell 6, some interpolated modes away from Γ are imaginary, and are left out."]}}, "minimum_thermal_conductivity": {"method": "Cahill and Pohl's formula, for comparison, with the speeds of sound from Voigt's averages of VASP's r²SCAN+rVV10 elastic constants. For those a learned potential proposed how the ions follow a strain.", "known_error": "For about 75 oxides and nitrides, the value at 300 K was a median 1.0 times the measured one, and 0.7 to 1.6 for eight in ten. Such cells' Young's moduli average about a fifth under the measured ones, so the speeds are probably a tenth low.", "longitudinal_and_transverse_speeds_km_per_s": [4.74, 2.44], "at_300_k_w_per_m_k": 0.9, "at_high_temperature_w_per_m_k": 1.0}, "thermodynamics": {"method": "Our harmonic sums over the same r²SCAN+rVV10 modes of our DFT code, at constant volume.", "known_error": "They weren't checked against measurements. They leave out anharmonicity, expansion, the glass transition and the configurational entropy.", "heat_capacity_j_per_g_k": {"100 K": 0.113, "150 K": 0.165, "200 K": 0.208, "250 K": 0.24, "300 K": 0.264, "400 K": 0.295, "500 K": 0.313, "600 K": 0.324}, "vibrational_entropy_at_300_k_j_per_k_and_mole_of_atoms": 20.2, "zero_point_energy_mev_per_atom": 69.1}, "vibrations": {"method": "Our sums over the same harmonic r²SCAN+rVV10 modes and Allen–Feldman diffusivities of our DFT code, with the cells pooled. A participation ratio is 1 where all atoms share a mode's energy equally.", "known_error": "They weren't checked against measurements. In four cells of various glasses, VASP's wavenumbers agreed within about 5 cm⁻¹ (root mean square). So small a cell describes the lowest band poorly, and overstates a localised mode's participation ratio.", "columns": ["per cent of the modes", "their mean diffusivity in mm²/s", "per cent of the conductivity at 300 K", "their mean participation ratio at Γ", "per cent of the infrared intensity at Γ, by the Born charges of every cell"], "by_wavenumber_per_cm": {"0 to 50": [1.9, 0.793, 6.1, 0.16, 0.1], "50 to 100": [8.8, 0.443, 15.8, 0.23, 0.9], "100 to 150": [10.8, 0.371, 16.0, 0.26, 1.5], "150 to 200": [8.8, 0.315, 10.8, 0.3, 2.6], "200 to 250": [7.3, 0.216, 5.9, 0.32, 5.0], "250 to 300": [6.1, 0.228, 5.0, 0.28, 11.2], "300 to 350": [6.0, 0.293, 5.9, 0.3, 13.8], "350 to 400": [6.3, 0.304, 6.1, 0.31, 12.9], "400 to 450": [6.7, 0.323, 6.4, 0.32, 11.8], "450 to 500": [7.1, 0.313, 6.0, 0.31, 9.0], "500 to 550": [6.5, 0.285, 4.6, 0.29, 10.1], "550 to 600": [5.7, 0.269, 3.5, 0.28, 6.0], "600 to 650": [4.4, 0.294, 2.6, 0.26, 5.0], "650 to 700": [3.8, 0.317, 2.2, 0.27, 3.5], "700 to 750": [3.8, 0.28, 1.8, 0.23, 2.4], "750 to 800": [3.1, 0.196, 0.9, 0.16, 1.8], "800 to 850": [2.1, 0.117, 0.3, 0.09, 1.5], "850 to 900": [0.9, 0.082, 0.1, 0.05, 0.8], "900 to 950": [0.1, 0.06, 0.0, 0.02, 0.1]}}, "dielectric_response": {"method": "Perturbation theory in r²SCAN+rVV10 by our DFT code, on a shifted 2×2×2 mesh, with the ions' part from the harmonic modes at Γ. One soft mode can dominate that part in a cell, so these are medians over every cell.", "known_error": "These weren't themselves checked against measurements. In 356 oxide cells both constants were a median 2% above those of a method in VASP, whose static constant erred by about 25% against measured oxides. That one was 1.6 to 1.8 times too high for five of nine films with much La or Zr, and only 0.4 to 0.6 of the four highest measured constants, those of Nb₂O₅, SrTa₂O₆, LaLuO₃ and a bismuth borate.", "electronic_dielectric_constant": 5.19, "static_dielectric_constant": 23.2, "mean_born_charges_e": {"Al": 3.06, "Hf": 4.89, "N": -3.16, "O": -2.59}}, "notes_on_the_results": {"remarks": ["2 of the 6 melts showed Bragg peaks at first, and ended amorphous only when cooled again, faster."]}, "run_times": ["r²SCAN+rVV10 relaxation, perturbation theory with a field and Allen–Feldman sums in our DFT code, 6 runs (98 to 101 atoms): 727 to 1,202 s each on 16 vCPUs (AMD EPYC, Intel Xeon)."]}